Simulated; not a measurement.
{"series": "β-Hydride elimination from X in AlH2X, in the gas", "what_changes": "the ligand X", "about": "These values are gathered from the members' own records, and the series may have further members that aren't given here. A pair of members is compared in the methods that have both. The methods disagree on it if two put it in opposite orders, each by more than any stated margin, and it's otherwise too close to tell if one is within that margin. Signs are counted likewise. A percentage is null where the mean size is within the margin. Agreement between methods doesn't show that they're right.", "quantities": [{"quantity": "the reaction's enthalpy at 298 K, in kJ/mol", "methods_and_checks": ["Single points, in Gaussian bases, on PBE0-D3(BJ) structures, with shared vibrational and spin–orbit terms. CCSD(T) is in a triple-zeta basis, with MP2's correction to quadruple zeta. A member may never have been made. The check that follows covers only the members that are marked as within it. On 16 measured enthalpies of reductive elimination (of H2, CH4, SiH4 or a halogen, mostly from groups 13 and 14), ωB97M-V is off by a mean of 11 kJ/mol (3.7%), and passes the marks that were set beforehand."], "members": [{"member": "AlH2Et (X = Et)", "ωB97M-V": 120.9, "PBE0-D3(BJ)": 134.9, "r²SCAN-D4": 127.7, "ωB97M(2)": 120.1, "CCSD(T)": 114.4}, {"member": "AlH2(nPr) (X = nPr, propyl)", "ωB97M-V": 111.2, "PBE0-D3(BJ)": 122.6, "r²SCAN-D4": 114.9, "ωB97M(2)": 110.4, "CCSD(T)": 106.0}, {"member": "AlH2(iPr) (X = iPr, isopropyl)", "ωB97M-V": 99.2, "PBE0-D3(BJ)": 110.7, "r²SCAN-D4": 102.7, "ωB97M(2)": 98.7, "CCSD(T)": 94.3}, {"member": "AlH2(iBu) (X = iBu, isobutyl)", "ωB97M-V": 103.6, "PBE0-D3(BJ)": 112.8, "r²SCAN-D4": 104.8, "ωB97M(2)": 102.7, "CCSD(T)": 99.3}, {"member": "AlH2(tBu) (X = tBu, tert-butyl)", "ωB97M-V": 86.2, "PBE0-D3(BJ)": 95.8, "r²SCAN-D4": 87.8, "ωB97M(2)": 85.9, "CCSD(T)": 82.4}, {"member": "AlH2(vinyl) (X = vinyl, vinyl)", "ωB97M-V": 185.1, "PBE0-D3(BJ)": 204.5, "r²SCAN-D4": 197.1, "ωB97M(2)": 180.0, "CCSD(T)": 177.8}, {"member": "AlH2(NHMe) (X = NHMe, methylamido)", "ωB97M-V": 205.4, "PBE0-D3(BJ)": 216.4, "r²SCAN-D4": 214.9, "ωB97M(2)": 205.1, "CCSD(T)": 201.7}, {"member": "AlH2(NMe2) (X = NMe2, dimethylamido)", "ωB97M-V": 191.4, "PBE0-D3(BJ)": 200.8, "r²SCAN-D4": 198.3, "ωB97M(2)": 191.6, "CCSD(T)": 188.9}, {"member": "AlH2(NEtMe) (X = NEtMe, ethylmethylamido)", "ωB97M-V": 169.9, "PBE0-D3(BJ)": 176.8, "r²SCAN-D4": 173.3, "ωB97M(2)": 170.5, "CCSD(T)": 169.9}, {"member": "AlH2(NEt2) (X = NEt2, diethylamido)", "ωB97M-V": 167.5, "PBE0-D3(BJ)": 174.4, "r²SCAN-D4": 170.6, "ωB97M(2)": 167.5, "CCSD(T)": 167.5}, {"member": "AlH2(NiPr2) (X = NiPr2, diisopropylamido)", "ωB97M-V": 160.6, "PBE0-D3(BJ)": 164.9, "r²SCAN-D4": 160.4, "ωB97M(2)": 160.0, "CCSD(T)": 160.4}, {"member": "AlH2(OMe) (X = OMe, methoxo)", "ωB97M-V": 223.3, "PBE0-D3(BJ)": 229.4, "r²SCAN-D4": 231.8, "ωB97M(2)": 220.6, "CCSD(T)": 221.8}, {"member": "AlH2(OEt) (X = OEt, ethoxo)", "ωB97M-V": 199.3, "PBE0-D3(BJ)": 202.7, "r²SCAN-D4": 203.7, "ωB97M(2)": 198.0, "CCSD(T)": 201.3}, {"member": "AlH2(OiPr) (X = OiPr, isopropoxo)", "ωB97M-V": 185.8, "PBE0-D3(BJ)": 187.1, "r²SCAN-D4": 188.0, "ωB97M(2)": 185.7, "CCSD(T)": 190.1}], "agreement": {"margin": 4.0, "all methods": {"on_each_member's_sign": {"agree": 14, "disagree": 0}, "on_each_pair's_order": {"agree": 83, "disagree": 1, "too_close_to_tell": 7}}, "PBE0-D3(BJ) against ωB97M-V": {"on_each_member's_sign": {"agree": 14, "disagree": 0}, "on_each_pair's_order": {"agree": 85, "disagree": 0, "too_close_to_tell": 6}, "mean_difference": 8.89, "mean_absolute_difference_as_percent_of_the_mean_size": 5.6, "mean_absolute_difference_in_changes_between_members_as_percent_of_their_mean_size": 10.1}, "r²SCAN-D4 against ωB97M-V": {"on_each_member's_sign": {"agree": 14, "disagree": 0}, "on_each_pair's_order": {"agree": 87, "disagree": 0, "too_close_to_tell": 4}, "mean_difference": 4.76, "mean_absolute_difference_as_percent_of_the_mean_size": 3.0, "mean_absolute_difference_in_changes_between_members_as_percent_of_their_mean_size": 7.7}, "ωB97M(2) against ωB97M-V": {"on_each_member's_sign": {"agree": 14, "disagree": 0}, "on_each_pair's_order": {"agree": 88, "disagree": 0, "too_close_to_tell": 3}, "mean_difference": -0.9, "mean_absolute_difference_as_percent_of_the_mean_size": 0.6, "mean_absolute_difference_in_changes_between_members_as_percent_of_their_mean_size": 2.7}, "CCSD(T) against ωB97M-V": {"on_each_member's_sign": {"agree": 14, "disagree": 0}, "on_each_pair's_order": {"agree": 87, "disagree": 0, "too_close_to_tell": 4}, "mean_difference": -2.4, "mean_absolute_difference_as_percent_of_the_mean_size": 2.1, "mean_absolute_difference_in_changes_between_members_as_percent_of_their_mean_size": 7.4}}}, {"quantity": "the saddle point's enthalpy over the separate reactants at 298 K, in kJ/mol", "methods_and_checks": ["Single points, in Gaussian bases, on PBE0-D3(BJ) structures, with shared vibrational and spin–orbit terms. CCSD(T) is in a triple-zeta basis, with MP2's correction to quadruple zeta. A member may never have been made. The check that follows covers only the members that are marked as within it. A check on 9 measured activation energies (of β-hydride elimination from alkyls of B, Al and Ga, and of the decay of SiH4, Si2H6 and GeH4) missed its marks, as only 5 gave a saddle in PBE0. With ωB97M-V added for such saddles, 9 of the same cases give one, and ωB97M-V is off by a mean of 10 kJ/mol (6.3%), and most on Si2H6, whose saddle lies under its products. Its changes between like molecules are 83% off, and too few are clear for a verdict."], "members": [{"member": "AlH2Et (X = Et)", "note": "It's within the check. In enthalpy the saddle lies below the separate products, so parting those takes more than this barrier.", "ωB97M-V": 119.1, "PBE0-D3(BJ)": 111.4, "r²SCAN-D4": 99.2, "ωB97M(2)": 124.4, "CCSD(T)": 122.2}, {"member": "AlH2(nPr) (X = nPr, propyl)", "note": "It's within the check. In enthalpy the saddle lies below the separate products, so parting those takes more than this barrier.", "ωB97M-V": 105.4, "PBE0-D3(BJ)": 97.4, "r²SCAN-D4": 84.4, "ωB97M(2)": 110.1, "CCSD(T)": 109.3}, {"member": "AlH2(iPr) (X = iPr, isopropyl)", "note": "It's within the check.", "ωB97M-V": 114.2, "PBE0-D3(BJ)": 104.7, "r²SCAN-D4": 92.6, "ωB97M(2)": 119.6, "CCSD(T)": 117.5}, {"member": "AlH2(iBu) (X = iBu, isobutyl)", "note": "It's within the check. In enthalpy the saddle lies below the separate products, so parting those takes more than this barrier.", "ωB97M-V": 93.5, "PBE0-D3(BJ)": 85.5, "r²SCAN-D4": 71.9, "ωB97M(2)": 97.7, "CCSD(T)": 98.0}, {"member": "AlH2(tBu) (X = tBu, tert-butyl)", "note": "It's within the check.", "ωB97M-V": 117.0, "PBE0-D3(BJ)": 106.3, "r²SCAN-D4": 95.0, "ωB97M(2)": 122.5, "CCSD(T)": 120.2}, {"member": "AlH2(vinyl) (X = vinyl, vinyl)", "note": "In enthalpy the saddle lies below the separate products, so parting those takes more than this barrier.", "ωB97M-V": 182.5, "PBE0-D3(BJ)": 181.7, "r²SCAN-D4": 169.2, "ωB97M(2)": 186.8, "CCSD(T)": 186.0}, {"member": "AlH2(NHMe) (X = NHMe, methylamido)", "note": "In enthalpy the saddle lies below the separate products, so parting those takes more than this barrier.", "ωB97M-V": 162.2, "PBE0-D3(BJ)": 156.8, "r²SCAN-D4": 146.7, "ωB97M(2)": 166.2, "CCSD(T)": 165.0}, {"member": "AlH2(NMe2) (X = NMe2, dimethylamido)", "note": "In enthalpy the saddle lies below the separate products, so parting those takes more than this barrier.", "ωB97M-V": 160.7, "PBE0-D3(BJ)": 154.6, "r²SCAN-D4": 143.7, "ωB97M(2)": 164.9, "CCSD(T)": 163.3}, {"member": "AlH2(NEtMe) (X = NEtMe, ethylmethylamido)", "note": "In enthalpy the saddle lies below the separate products, so parting those takes more than this barrier.", "ωB97M-V": 140.9, "PBE0-D3(BJ)": 134.3, "r²SCAN-D4": 123.0, "ωB97M(2)": 145.7, "CCSD(T)": 145.9}, {"member": "AlH2(NEt2) (X = NEt2, diethylamido)", "note": "In enthalpy the saddle lies below the separate products, so parting those takes more than this barrier.", "ωB97M-V": 137.3, "PBE0-D3(BJ)": 129.1, "r²SCAN-D4": 117.6, "ωB97M(2)": 142.1, "CCSD(T)": 142.2}, {"member": "AlH2(NiPr2) (X = NiPr2, diisopropylamido)", "note": "In enthalpy the saddle lies below the separate products, so parting those takes more than this barrier.", "ωB97M-V": 125.3, "PBE0-D3(BJ)": 116.4, "r²SCAN-D4": 105.5, "ωB97M(2)": 129.3, "CCSD(T)": 130.4}, {"member": "AlH2(OMe) (X = OMe, methoxo)", "note": "In enthalpy the saddle lies below the separate products, so parting those takes more than this barrier.", "ωB97M-V": 183.4, "PBE0-D3(BJ)": 182.9, "r²SCAN-D4": 176.7, "ωB97M(2)": 184.6, "CCSD(T)": 186.3}, {"member": "AlH2(OEt) (X = OEt, ethoxo)", "note": "In enthalpy the saddle lies below the separate products, so parting those takes more than this barrier.", "ωB97M-V": 147.9, "PBE0-D3(BJ)": 144.0, "r²SCAN-D4": 135.8, "ωB97M(2)": 151.3, "CCSD(T)": 155.1}, {"member": "AlH2(OiPr) (X = OiPr, isopropoxo)", "note": "In enthalpy the saddle lies below the separate products, so parting those takes more than this barrier.", "ωB97M-V": 126.3, "PBE0-D3(BJ)": 121.3, "r²SCAN-D4": 112.1, "ωB97M(2)": 131.6, "CCSD(T)": 136.3}], "agreement": {"margin": 4.0, "all methods": {"on_each_member's_sign": {"agree": 14, "disagree": 0}, "on_each_pair's_order": {"agree": 85, "disagree": 0, "too_close_to_tell": 6}}, "PBE0-D3(BJ) against ωB97M-V": {"on_each_member's_sign": {"agree": 14, "disagree": 0}, "on_each_pair's_order": {"agree": 85, "disagree": 0, "too_close_to_tell": 6}, "mean_difference": -6.38, "mean_absolute_difference_as_percent_of_the_mean_size": 4.7, "mean_absolute_difference_in_changes_between_members_as_percent_of_their_mean_size": 10.7}, "r²SCAN-D4 against ωB97M-V": {"on_each_member's_sign": {"agree": 14, "disagree": 0}, "on_each_pair's_order": {"agree": 85, "disagree": 0, "too_close_to_tell": 6}, "mean_difference": -17.3, "mean_absolute_difference_as_percent_of_the_mean_size": 12.6, "mean_absolute_difference_in_changes_between_members_as_percent_of_their_mean_size": 15.5}, "ωB97M(2) against ωB97M-V": {"on_each_member's_sign": {"agree": 14, "disagree": 0}, "on_each_pair's_order": {"agree": 85, "disagree": 0, "too_close_to_tell": 6}, "mean_difference": 4.36, "mean_absolute_difference_as_percent_of_the_mean_size": 3.2, "mean_absolute_difference_in_changes_between_members_as_percent_of_their_mean_size": 3.5}, "CCSD(T) against ωB97M-V": {"on_each_member's_sign": {"agree": 14, "disagree": 0}, "on_each_pair's_order": {"agree": 85, "disagree": 0, "too_close_to_tell": 6}, "mean_difference": 4.43, "mean_absolute_difference_as_percent_of_the_mean_size": 3.2, "mean_absolute_difference_in_changes_between_members_as_percent_of_their_mean_size": 6.4}}}]}